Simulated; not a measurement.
{"formula": "Sc2FeGeSi", "space_group": "C2/m", "property": "relaxed structure and formation energy", "method": {"name": "r²SCAN", "program": "dft", "known_error": "On magnetic metals in our tests, it missed measured formation enthalpies by 0.08 eV per atom and volumes by 2% on average. Its competing phases and elements may have used any of our builds. Put on one zero, their energies agreed within 0.13 meV per atom in nine of ten, but about one magnetic run in fifty ended in another state."}, "notes": ["A learned potential took the relaxation's first steps, and DFT finished it. No distortion of lower symmetry was looked for, except any that an order of spins or orbitals brings, so the crystal may be unstable against one.", "The hull is built from a list of measured and predicted phases of these elements, in the same method. Most of those were relaxed by a learned potential and then loosely by DFT, which in a few left the potential's cell as it was.", "In our tests the cohesive energies of 22 transition metals missed by 0.4 eV per atom on average, and a compound carries its elements' errors in proportion.", "The states at the Fermi level are averaged over about 0.1 eV.", "A label such as Sc1 counts that element's sites, in the structure's order.", "Our list of phases has no other structure of this formula, so none was compared.", "r²SCAN puts the magnetic metals Cr, Fe and Co too low in energy beside many of their compounds, so one that has been made can seem unstable, most of all where that element is among its competing phases. In our tests, the formation energies of CoSb, Co₂P, Zr₂Co, HfCo₂, FeGe, FeSi and Cr₃Si lay about 0.1 to 0.2 eV per atom above measured ones, but those of Pt's alloys with Cr or Fe (CrPt₃, FePt, FePt₃ and Fe₃Pt) lay about as far below.", "r²SCAN can give a metal moments that are too large, or that the real one lacks, and can choose the wrong order."], "caution": "Some of these results are doubtful; see the notes after them.", "values": {"formation_energy_eV_per_atom": -0.733, "energy_above_hull_meV_per_atom": 12, "cohesive_energy_eV_per_atom": 4.99, "band_gap_eV": 0.0, "states_at_fermi_level_per_eV_per_atom": 0.43, "unenhanced_sommerfeld_coefficient_mJ_per_K2_per_mol_of_atoms": 1.01, "density_g_per_cm3": 4.86, "volume_Å3_per_atom": 16.83, "magnetic_order": "antiferromagnetic", "kind_of_order_is_decided_in_this_method": true, "net_moment_μB_per_formula_unit": 0.0, "dimensions_of_bonding": 3, "is_polar": false, "nearest_neighbours_Å": {"Fe–Si": 2.29, "Fe–Ge": 2.48, "Sc–Si": 2.75, "Sc–Ge": 2.76}, "neighbours": {"Sc1": "2 Ge at 2.76 Å, 5 Si (2 at 2.83, 2 at 2.91 and 1 at 3.17 Å), 4 Fe (1 at 2.84, 2 at 2.89 and 1 at 2.94 Å) and 4 Sc (1 at 3.25, 1 at 3.38 and 2 at 3.49 Å)", "Sc2": "1 Si at 2.75 Å, 5 Ge (2 at 2.88, 2 at 2.89 and 1 at 2.90 Å), 2 Fe at 3.07 Å and 6 Sc at 3.28 to 3.57 Å", "Fe": "3 Si (2 at 2.29 and 1 at 2.38 Å), 1 Ge at 2.48 Å, 6 Sc at 2.84 to 3.07 Å and 2 Fe at 3.05 Å", "Ge": "1 Fe at 2.48 Å, 1 Ge at 2.56 Å and 7 Sc at 2.76 to 2.90 Å", "Si": "3 Fe (2 at 2.29 and 1 at 2.38 Å), 1 Si at 2.53 Å and 5 Sc (1 at 2.75, 2 at 2.83 and 2 at 2.91 Å)"}, "shortest_distances_of_other_pairs_Å": {"Ge–Si": 3.74}, "lowest_mixture_of_other_formulas": [{"formula": "ScFe2Si2", "space_group": "Pbcm", "share_of_atoms": 0.5, "formation_energy_eV_per_atom": -0.567, "structure_is_from": "the Materials Project"}, {"formula": "Sc5Ge3", "space_group": "P6_3/mcm", "share_of_atoms": 0.267, "formation_energy_eV_per_atom": -0.919, "structure_is_from": "the Materials Project"}, {"formula": "Sc4Ge3", "space_group": "I-43d", "share_of_atoms": 0.233, "formation_energy_eV_per_atom": -0.928, "structure_is_from": "OQMD"}], "energy_above_that_mixture_meV_per_atom": 12}, "structure": {"cell": {"a": 9.965, "b": 3.994, "c": 9.594, "beta": 118.18}, "sites": [["Sc", "4i", 0.0031, 0, 0.3319], ["Sc", "4i", 0.1855, 0, 0.1109], ["Fe", "4i", 0.272, 0, 0.629], ["Ge", "4i", 0.4818, 0, 0.1236], ["Si", "4i", 0.3561, 0, 0.4345]], "relaxed_in": "r²SCAN", "before_relaxation": {"source": "a calculated one from the Open Quantum Materials Database", "space_group": "C2/m", "cell": {"a": 9.928, "b": 3.987, "c": 9.553, "beta": 118.38}, "sites": [["Sc", "4i", 0.0007, 0, 0.3334], ["Sc", "4i", 0.1852, 0, 0.113], ["Fe", "4i", 0.2685, 0, 0.6231], ["Ge", "4i", 0.4846, 0, 0.1278], ["Si", "4i", 0.3533, 0, 0.4345]]}}, "notes_on_the_results": {"notes": ["The formation energy is relative to hcp Sc (ferromagnetic in r²SCAN, unlike the real metal; the moments lower that metal by about 40 meV per Sc atom), ferromagnetic bcc Fe, diamond Ge and diamond Si.", "In its magnetic order, a distortion strains the crystal by up to 0.3% and shifts atoms by up to 0.02 Å, which is averaged out in the structure that is given."]}, "run_times": {"relaxation_and_ground_state": ["The learned potential PET-OMat, first guess at the structure, which DFT may not use (10 atoms): 12 s on 4 vCPUs (Intel Xeon).", "r²SCAN single point, 2 runs (10 atoms): 16 s (240 k-points, light settings) and 19 s (64 k-points, spin-polarised) on 4 vCPUs (AMD EPYC).", "r²SCAN single point, 25 runs (spin-polarised): from 8 s (10 atoms, 240 k-points, light settings) to 58 s (20 atoms, 300 k-points) on 16 vCPUs, summing to 8.2 min.", "r²SCAN relaxation, 4 runs: from 15 s (10 atoms, 240 k-points, 7 steps) to 58 s (20 atoms, 128 k-points, spin-polarised, 6 steps) on 16 vCPUs (AMD EPYC), summing to 2.5 min.", "r²SCAN single point with band energies (20 atoms, 300 k-points, bands at 364 k-points, spin-polarised): 2.4 min on 16 vCPUs (AMD EPYC).", "Together these used 3.6 vCPU-hours."]}}